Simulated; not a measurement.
{"formula": "HoAgTe2", "space_group": "P-42_1m", "property": "band gap", "method": {"name": "HSE06, without phonons or spin–orbit coupling, but for the values that name the coupling", "program": "our DFT code", "known_error": "In our tests on 80 compounds of Cu or Ag, HSE06 missed the measured gap by 0.35 eV on average, and was usually too narrow."}, "notes": ["HSE06's band edges were sought on its k-mesh, at points where the ground state's bands lie at or near their edges, and where its own levels pointed to a narrower gap. So a place that symmetry doesn't fix is usually taken from those bands, and is only rough.", "Real 4f levels can lie within the gap, and absorb light below it.", "Coordinates of k are in the reciprocal axes of the conventional cell.", "The remaining notes are on the crystal's structure and ground state.", "Ho is calculated as trivalent, with its 4f electrons held in the core, so their moment and levels are left out. Its PAW file is pslibrary's, regenerated with an added f projector that was set by agreement with VASP.", "The ground state's values with spin–orbit coupling are our DFT code's without it, plus the changes that VASP finds in r²SCAN, since our DFT code can't add it with our PAW files that hold 4f electrons in the core."], "caution": "The crystal's structure or ground state is in some doubt; see the notes after the results.", "values": {"band_gap_eV": 1.41, "gap_type": "indirect", "valence_top_at": "Γ", "conduction_bottom_at": "near k = (0, 0, 0.06)", "least_direct_gap_eV": 1.45, "least_direct_gap_at": "near k = (0, 0, 0.03)", "band_gap_with_spin_orbit_eV": 1.34, "least_direct_gap_with_spin_orbit_eV": 1.38}, "structure": {"cell": {"a": 7.072, "c": 4.604}, "sites": [["Ag", "2a", 0, 0, 0], ["Ho", "2c", 0, 0.5, 0.1961], ["Te", "4e", 0.2028, 0.7028, 0.7096]], "relaxed_in": "r²SCAN+rVV10", "starting_structure": "a calculated one from the Materials Project"}, "ground_state": {"method": "r²SCAN+rVV10", "program": "our DFT code", "energy_above_hull_meV_per_atom": 0, "band_gap_eV": 1.05, "band_gap_with_spin_orbit_eV": 0.98, "magnetic_order_without_4f_moments": "none"}, "notes_on_the_results": {"notes": ["At their nearest, the two edges' k-points lie 0.08 Å⁻¹ apart.", "The gap with spin–orbit coupling is HSE06's, less the 0.07 eV that the coupling takes from the gap in VASP's r²SCAN on this structure. That is only an estimate. The least direct gap with it is estimated in the same way. The coupling can't be added in our DFT code, since our PAW files with 4f electrons in the core are only scalar-relativistic.", "The remaining notes are on the crystal's structure and ground state.", "Learned potentials relaxed some other structures of this formula and put them higher, and DFT didn't calculate them, so one may still be lower."]}, "run_times": {"this_property": ["Our DFT code, HSE06 single point with band energies (8 atoms, 64 k-points, bands at 3 k-points): 79 s on 16 vCPUs (Intel Xeon)."]}}